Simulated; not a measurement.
{"formula": "CdC2H3PO3·H2O", "space_group": "Pmn2_1", "property": "dielectric response", "method": {"name": "r²SCAN perturbation theory for the field, and r²SCAN+rVV10 finite displacements for the vibrations, at 0 K", "program": "dft"}, "notes": ["Harmonic stretches of bonds to H lie several per cent above the real ones.", "Any group that turns in the real crystal, and would add to the static permittivity, is held here in one orientation.", "The indices and the reflectance, at normal incidence, hold well below the gap and above the vibrations, and the polarisability is by Clausius and Mossotti's relation. A single permittivity is a mean over directions, and the single index and the reflectance follow from the mean electronic permittivity. The principal indices are listed lowest first, and the birefringence is their spread.", "Tensors have x along a and y in the plane of a and b, and a Born tensor is that of the atom at its site's listed position, with a row for each direction of the field. An element's sites are numbered in the structure's order.", "The listed frequencies are harmonic, at Γ and transverse, with each degenerate set given once. Stability away from Γ wasn't calculated.", "The static permittivity is for a cell that keeps its shape, so it leaves out any part from a piezoelectric strain.", "The remaining notes are on the crystal's structure and ground state.", "The gap in r²SCAN+rVV10 is typically 20 to 30% too narrow, by our tests."], "caution": "The crystal's structure or ground state is in some doubt; see the notes after the results.", "values": {"static_permittivity": 6.38, "electronic_permittivity": 2.8, "ionic_permittivity": 3.57, "refractive_index": 1.67, "principal_refractive_indices": [1.615, 1.689, 1.717], "birefringence": 0.102, "reflectance_below_the_gap": 0.064, "electronic_polarisability_Å3_per_formula_unit": 11.6, "static_permittivity_tensor": [[9.02, 0, 0], [0, 4.33, 0], [0, 0, 5.78]], "electronic_permittivity_tensor": [[2.61, 0, 0], [0, 2.85, 0], [0, 0, 2.95]], "born_charges_e": [{"site": "Cd", "mean": 2.38, "tensor": [[2.41, 0, 0], [0, 2.24, 0.07], [0, -0.03, 2.5]]}, {"site": "H1", "mean": 0.1, "tensor": [[0.23, 0, 0], [0, -0.03, -0.05], [0, -0.05, 0.09]]}, {"site": "H2", "mean": 0.08, "tensor": [[0.15, 0, 0], [0, 0.09, 0.03], [0, 0.11, 0]]}, {"site": "H3", "mean": 0.08, "tensor": [[0.23, 0, 0], [0, -0.01, 0.04], [0, 0.13, 0.02]]}, {"site": "H4", "mean": 0.61, "tensor": [[0.71, -0.08, -0.27], [-0.02, 0.39, 0.01], [-0.3, 0.14, 0.72]]}, {"site": "C1", "mean": -0.06, "tensor": [[-0.25, 0, 0], [0, -0.07, 0.1], [0, -0.04, 0.13]]}, {"site": "C2", "mean": -0.5, "tensor": [[-0.56, 0, 0], [0, -0.52, -0.12], [0, -0.24, -0.42]]}, {"site": "P", "mean": 3.12, "tensor": [[3.16, 0, 0], [0, 3.02, 0.22], [0, 0.48, 3.2]]}, {"site": "O1", "mean": -1.11, "tensor": [[-1.19, 0, 0], [0, -1.0, 0.23], [0, 0.08, -1.15]]}, {"site": "O2", "mean": -1.64, "tensor": [[-1.18, 0, 0], [0, -1.47, 0.66], [0, 0.62, -2.26]]}, {"site": "O3", "mean": -1.83, "tensor": [[-2.2, -0.39, -0.37], [-0.39, -1.51, -0.29], [-0.41, -0.32, -1.77]]}], "infrared_active_frequencies_cm-1": [72, 82, 86, 93, 100, 119, 143, 148, 155, 172, 174, 205, 207, 225, 230, 304, 311, 313, 347, 359, 403, 408, 419, 471, 501, 506, 576, 583, 620, 736, 741, 787, 799, 810, 960, 962, 983, 990, 1002, 1002, 1018, 1116, 1131, 1310, 1313, 1415, 1416, 1624, 1624, 1642, 1648, 3136, 3137, 3158, 3158, 3229, 3230, 3489, 3495, 3518], "permittivity_that_each_adds": [0.03, 1.71, 0.15, 0.0, 0.0, 0.04, 0.12, 0.0, 0.0, 0.29, 0.05, 0.11, 0.03, 0.12, 0.08, 0.0, 0.02, 0.03, 0.0, 0.03, 0.03, 0.03, 0.07, 0.0, 0.08, 0.01, 0.03, 0.01, 0.03, 0.0, 0.06, 0.04, 0.0, 0.0, 0.05, 0.13, 0.03, 0.0, 0.0, 0.0, 0.01, 0.07, 0.01, 0.0, 0.0, 0.0, 0.0, 0.01, 0.0, 0.0, 0.0, 0.0, 0.0, 0.0, 0.0, 0.0, 0.0, 0.01, 0.0, 0.01], "other_optical_frequencies_cm-1": [63, 81, 94, 165, 208, 220, 322, 422, 460, 630, 799, 976, 999, 1019, 3519], "highest_polar_longitudinal_frequency_cm-1": 3541}, "structure": {"cell": {"a": 5.8, "b": 8.842, "c": 5.05}, "sites": [["Cd", "2a", 0, 0.039, 0], ["H", "2a", 0, 0.407, 0.2966], ["H", "2a", 0, 0.5965, 0.1406], ["H", "2a", 0, 0.5283, 0.7352], ["H", "4b", 0.1333, 0.2013, 0.5482], ["C", "2a", 0, 0.5289, 0.3195], ["C", "2a", 0, 0.5958, 0.5556], ["P", "2a", 0, 0.7972, 0.5768], ["O", "2a", 0, 0.2094, 0.6662], ["O", "2a", 0, 0.8567, 0.2966], ["O", "4b", 0.2129, 0.8517, 0.7371]], "relaxed_in": "r²SCAN+rVV10", "starting_structure": "a measured one from the Crystallography Open Database"}, "ground_state": {"method": "r²SCAN+rVV10", "program": "dft", "energy_above_hull_meV_per_atom": 140, "magnetic_order": "none"}, "notes_on_the_results": {"notes": ["Light that passes straight through the layers has indices of 1.615 and 1.717, which differ by 0.102.", "For a field straight across the layers the static permittivity is 4.33. Of the 3.57 that the ions add to the mean permittivity, 1.71 comes from the vibration at 82 cm⁻¹ (kinetic energy 62% O and 25% Cd) and 0.29 from that at 172 cm⁻¹ (72% O and 11% Cd). The polar vibrations' mean frequency, weighted by what each adds and taken over inverse squares, is 108 cm⁻¹.", "The lowest optical vibration's kinetic energy is 51% Cd, 26% O, 13% C and 10% H, and the highest one's 92% H.", "The remaining notes are on the crystal's structure and ground state.", "The crystal's relaxation moved far from the starting structure.", "Its volume ends 10% smaller and its cell's b ends 10% shorter than in the measured structure from which it began. The calculation leaves out thermal and zero-point expansion."], "on_the_method": {"known_error": "In our tests against measurements, in r²SCAN, electronic permittivities of main-group and closed-shell compounds were typically 4% too high (65 crystals), and static ones under 20 were 4% off (85, mostly measured at room temperature), but no tested crystal was molecular or hydrogen-bonded."}}, "run_times": {"this_property": ["r²SCAN+rVV10 finite-difference Γ-point phonons with their ground state (26 atoms, 36 k-points): 1.8 min on 16 vCPUs (AMD EPYC).", "r²SCAN DFPT permittivity and Born charges with their ground state (26 atoms, 36 k-points, further k-points of its own for the field's response): 10 s on 16 vCPUs (AMD EPYC).", "Together these used 31 vCPU-minutes."]}}